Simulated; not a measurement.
{"formula": "LaAg2", "space_group": "Imma", "property": "relaxed structure and formation energy", "method": {"name": "r²SCAN", "program": "dft", "known_error": "On alloys and other crystals with few anions or none in our tests, it missed measured formation enthalpies by 0.05 eV per atom and volumes by 1.5% on average."}, "notes": ["A learned potential took the relaxation's first steps, and DFT finished it. No distortion of lower symmetry was looked for, except any that an order of spins or orbitals brings, so the crystal may be unstable against one.", "The hull is built from a list of measured and predicted phases of these elements, in the same method. Most of those were relaxed by a learned potential and then loosely by DFT, which in a few left the potential's cell as it was.", "In our tests the cohesive energies of 22 transition metals missed by 0.4 eV per atom on average, and a compound carries its elements' errors in proportion.", "The states at the Fermi level are averaged over about 0.1 eV.", "The formation energy is relative to double hcp La and fcc Ag."], "values": {"formation_energy_eV_per_atom": -0.3, "energy_above_hull_meV_per_atom": 0, "cohesive_energy_eV_per_atom": 3.52, "band_gap_eV": 0.0, "states_at_fermi_level_per_eV_per_atom": 0.8, "unenhanced_sommerfeld_coefficient_mJ_per_K2_per_mol_of_atoms": 1.88, "density_g_per_cm3": 8.04, "volume_Å3_per_atom": 24.41, "magnetic_order": "none", "dimensions_of_bonding": 3, "is_polar": false, "nearest_neighbours_Å": {"Ag–Ag": 2.78, "La–Ag": 3.29}, "neighbours": {"La": "12 Ag (6 at 3.29, 4 at 3.40 and 2 at 3.41 Å) and 2 La at 3.73 Å", "Ag": "4 Ag (2 at 2.78, 1 at 2.80 and 1 at 3.08 Å) and 6 La (3 at 3.29, 2 at 3.40 and 1 at 3.41 Å)"}, "lowest_mixture_of_other_formulas": [{"formula": "La2Ag3", "space_group": "Cmcm", "share_of_atoms": 0.556, "formation_energy_eV_per_atom": -0.269, "structure_is_from": "Alexandria"}, {"formula": "LaAg3", "space_group": "Cmcm", "share_of_atoms": 0.444, "formation_energy_eV_per_atom": -0.26, "structure_is_from": "OQMD"}], "energy_above_that_mixture_meV_per_atom": -35}, "structure": {"cell": {"a": 4.805, "b": 7.385, "c": 8.255}, "sites": [["La", "4e", 0, 0.25, 0.0339], ["Ag", "8h", 0, 0.0414, 0.6653]], "relaxed_in": "r²SCAN", "before_relaxation": {"source": "a calculated one from the Materials Project", "space_group": "Imma", "cell": {"a": 4.838, "b": 7.397, "c": 8.179}, "sites": [["La", "4e", 0, 0.25, 0.0352], ["Ag", "8h", 0, 0.0438, 0.6658]]}}, "notes_on_the_results": {"notes": ["Learned potentials relaxed some other structures of this formula and put them higher, and DFT didn't calculate them, so one may still be lower. The nearest are in space groups P6/mmm and I4/mmm, and are estimated to lie about 10 and 70 meV per atom higher.", "The relaxed crystal is itself among the listed phases, one from the Materials Project, and the Materials Project or the COD lists a sample in its space group.", "No lower state came from starting with parallel or opposed spins."]}, "run_times": {"relaxation_and_ground_state": ["r²SCAN single point, 9 runs: from 4 s (6 atoms, 256 k-points, light settings) to 1.9 min (6 atoms, 256 k-points, spin-polarised, light settings) on 4 vCPUs (AMD EPYC), summing to 7.1 min.", "r²SCAN single point, 2 runs (12 atoms, 128 k-points, spin-polarised, light settings): 25 s to 1.9 min each on 16 vCPUs.", "r²SCAN relaxation (6 atoms, 288 k-points, 6 steps): 93 s on 4 vCPUs (AMD EPYC).", "r²SCAN single point with band energies (6 atoms, 288 k-points, bands at 231 k-points): 16 s on 16 vCPUs (Intel Xeon).", "Together these used 76 vCPU-minutes."]}}